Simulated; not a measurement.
{"formula": "Sc2CoRh", "space_group": "P4/mmm", "property": "Bader charges", "method": {"name": "r²SCAN, with Bader's analysis of the density", "program": "our DFT code", "known_error": "In our tests on over 100 crystals, our DFT code's and VASP's mean charges of an element differed by 0.01 e in the median, and by about 0.3 e at most, in perchlorates, where our DFT code's match a calculation with all the electrons."}, "notes": ["A Bader charge is not an oxidation state: in a salt it's usually smaller, and in an alloy it also counts how the atoms share the space.", "Our own script averages the atoms' charges, and gives any maximum of the density on a bond between two like atoms of a non-metal or metalloid to those atoms.", "Electrons between the atoms, as in an electride, count as an atom's unless the density has a maximum there.", "The remaining notes are on the crystal's structure and ground state.", "r²SCAN puts the magnetic metals Cr, Fe and Co too low in energy beside many of their compounds, so one that has been made can seem unstable, most of all where that element is among its competing phases.", "r²SCAN can give a metal moments that are too large, or that the real one lacks, and can choose the wrong order."], "values": {"mean_charges_e": {"Sc": 1.5, "Co": -1.21, "Rh": -1.79}, "mean_basin_volumes_Å3": {"Sc": 10.4, "Co": 19.7, "Rh": 23.9}}, "structure": {"cell": {"a": 4.514, "c": 3.165}, "sites": [["Sc", "2e", 0, 0.5, 0.5], ["Co", "1a", 0, 0, 0], ["Rh", "1c", 0.5, 0.5, 0]], "relaxed_in": "r²SCAN", "starting_structure": "a calculated one from the Alexandria database"}, "ground_state": {"method": "r²SCAN", "program": "our DFT code", "energy_above_hull_meV_per_atom": 3, "magnetic_order": "antiferromagnetic"}, "run_times": {"this_property": ["Our DFT code, r²SCAN single point with Bader charges (8 atoms, 640 k-points, spin-polarised): 42 s on 4 vCPUs (Intel Xeon)."]}}